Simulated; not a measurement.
{"formula": "RbFe(SeO4)2", "space_group": "P321", "property": "band gap", "method": {"name": "HSE06, without phonons or spin–orbit coupling", "program": "dft", "known_error": "In our tests on 44 magnetic insulators of 3d metals, HSE06 missed the measured gap, mostly an edge of absorption, by 0.7 eV on average, and was usually too wide."}, "notes": ["The least direct gap is taken within one spin.", "HSE06's band edges were sought on its k-mesh, at points where the ground state's bands lie at or near their edges, and where its own levels pointed to a narrower gap. So a place that symmetry doesn't fix is usually taken from those bands, and is only rough.", "Excitations within a partly filled d shell can absorb light far below this gap.", "Coordinates of k are in the reciprocal axes of the conventional cell.", "The remaining notes are on the crystal's structure and ground state.", "A real form can lie above another if it is made at high pressure or temperature. DFT can also misrank two forms, as r²SCAN puts rutile above anatase, and hcp Co above bcc.", "r²SCAN+U can choose the wrong magnetic order, or give one to a crystal that really has none."], "caution": "The crystal's structure or ground state is in some doubt; see the notes after the results.", "structure": {"cell": {"a": 5.11, "c": 8.518}, "sites": [["Rb", "1a", 0, 0, 0], ["Fe", "1b", 0, 0, 0.5], ["Se", "2d", "1/3", "2/3", 0.2847], ["O", "2d", "1/3", "2/3", 0.095], ["O", "6g", 0.0699, 0.7384, 0.3478]], "relaxed_in": "r²SCAN+U (U = 2.5 eV on Fe)", "starting_structure": "a calculated one from the Materials Project"}, "values": {"band_gap_eV": 3.59, "gap_type": "between opposite spins", "valence_top_at": "near k = (0, 0, 0.3)", "conduction_bottom_at": "near k = (0.17, 0.25, 0.07)", "least_direct_gap_eV": 3.68, "least_direct_gap_at": "M", "sizes_of_the_largest_moments_within_atomic_spheres_μB": {"Fe": 4.11}}, "ground_state": {"method": "r²SCAN+U", "program": "dft", "energy_above_hull_meV_per_atom": 48, "band_gap_eV": 2.46, "magnetic_order": "ferromagnetic", "kind_of_order_is_decided_in_this_method": false}, "notes_on_the_results": {"notes": ["The valence top is in the majority spin, and the conduction bottom in the other.", "The remaining notes are on the crystal's structure and ground state.", "The crystal lies 48 meV per atom above another structure of this formula, one from Alexandria in space group R-3.", "The magnetic order is undecided, since the lowest states are too close to rank with confidence."]}, "run_times": {"this_property": ["HSE06 single point with band energies (12 atoms, 48 k-points, bands at 6 k-points, spin-polarised): 40 s on 16 vCPUs (AMD EPYC)."]}}